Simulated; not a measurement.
{"layers_of": "CH3C", "formula": "C2H3", "series": "Only the coverage changes.", "face": "Rh(211)", "about": "Part of a network of reactions for the thermal atomic layer deposition of Rh on itself. The slab was cut from the crystal at rev-vdW-DF2's lattice (a = 3.811 Å), and is 8.4 Å thick, with its lowest 50% of atoms held. It has (111) terraces three atoms wide, between (100) steps. In rev-vdW-DF2's tests of this slab with Cl, CO and an adatom, a finer k-mesh than the energies' moved an energy of adsorption by up to 0.02 eV (1.3%), a wider cell (where the site was the same) by 0.006 eV (0.4%), and more held layers by 0.03 eV (1.7%), where the percentages are of those energies' mean size. The clean slab has no moment in rev-vdW-DF2, but r²SCAN+rVV10 has a magnetic state that is 2 meV an atom lower, which isn't used.", "method": "Plane-wave PAW DFT in our DFT code. rev-vdW-DF2 made the structures and vibrations, from starts that learned potentials proposed, and r²SCAN+rVV10, optB88-vdW and RPBE are single points on those structures. optB88-vdW is close kin to rev-vdW-DF2, so their agreement shows little. RPBE has no dispersion, so it binds large fragments too weakly, to the slab and to each other. A star marks what is adsorbed. Energies are electronic, with no zero-point energy unless they say so. PET-MAD ran with D3 dispersion. The slab is Rh72, with its lowest 36 atoms held, in a cell of 1.07 nm² by 25 Å, with a dipole correction. Its k-mesh is 2×2 shifted for structures and 3×3 for energies, which are extrapolated from a Gaussian smearing of 0.2 eV. Each energy had a search for lower electronic states. rev-vdW-DF2's also tested for a magnet, and the other methods have spin only where it found one. Each layer is the lowest that was found with every copy whole and touching the slab, and with no atom of the slab over about 1.8 Å from its site. It has to repeat with the cell, so an order that doesn't fit is missed. Copies may not come within bonding distance, of about 1.25 single bonds, except by metal, Si or B atoms, or as bare P. Nothing here tests a layer against breaking up, or against a compound of the film.", "known_errors": ["Against 9 binding energies of H, O and small molecules on Ru, Rh and Ir, derived from measurements, the mean absolute error was 0.33 eV (29% of the mean size) in rev-vdW-DF2, 0.49 (43%) in r²SCAN+rVV10, 0.33 (29%) in optB88-vdW and 0.29 (25%) in RPBE. In rev-vdW-DF2, all of them were too strong. RPBE's error is mostly that of NH₃ and two alkanes, which it binds too weakly or not at all. In rev-vdW-DF2, 7 differences between them of over 0.2 eV (0.61 on average) were 25% off, and 100% had the right sign. So rev-vdW-DF2 missed our pass mark (0.2 eV and 25%, with differences under 50% off and 85% right in sign). Trends between faces are barely tested. No measured case had a halogen, a precursor or a large ligand, or was on Mo or a compound.", "Against the 7 densest layers seen in vacuum on Ru and Rh, the mean absolute error was 0.10 of a layer (17% of the mean size) in rev-vdW-DF2, 0.14 (23%) in r²SCAN+rVV10, 0.10 (17%) in optB88-vdW and 0.08 (14%) in RPBE. Ours end where one more molecule binds by under 30 kT, partly at assumed temperatures, and Cl's and Br's were 56% and 31% too dense in rev-vdW-DF2, though slow sticking may limit the measured ones. Against 2 measured falls of binding with coverage on Ru, the mean absolute error was 0.18 eV (41% of the mean size) in rev-vdW-DF2, 0.15 (34%) in r²SCAN+rVV10, 0.18 (40%) in optB88-vdW and 0.07 (16%) in RPBE. So rev-vdW-DF2 met our pass mark (20% in the layers, and 0.2 eV and 50% in the falls). No measured case was of a large ligand, or on Mo or a compound.", "For 42 random fragments and faces, a search twice as long from another seed differed by 0.010 eV a copy on average over 216 counts (4% of their mean change with coverage), and 0.24 at worst, where no atom of the slab had moved by over 0.8 Å. Where one had, it was 0.037 eV a copy on average over 69 counts (11% of their mean change with coverage), and 0.23 at worst.", "In 54 random cases with no spin in the narrower cells, VASP's r²SCAN+rVV10 gave the changes in a copy's mean energy with coverage within 0.011 eV of this program's on average (2.4% of their mean size), and 0.05 eV at worst."], "search": "At each count the learned potential PET-MAD began 48 to 96 relaxations, of ordered and random arrangements and of changes to the lowest. Another learned potential also ranked the lowest, with short anneals. DFT relaxed up to 5 of each count, and a lower one may exist.", "reaction": "2 CH4(g) → CH3C* + 2.5 H2(g)", "how_to_read": "A further copy's energy is the mean for those added since the row before. Structures have z from the clean slab's highest atom, and leave out H. Distances between copies leave out H. Only the last listed copy vibrates, with everything else still, and it needn't be a typical one.", "clean_face_in_rev-vdW-DF2": {"sides_Å": [[10.44, 0.0], [-2.09, 10.23]], "repeats_of_its_smallest_cell": 6, "work_function_eV": 5.15, "highest_atoms_Å": "Rh 5.91 0.85 -2.24; Rh 5.91 9.37 -2.24; Rh 3.82 2.55 -2.24; Rh 8.00 7.67 -2.24; Rh -0.35 5.96 -2.24; Rh 1.74 4.26 -2.24; Rh 0.00 8.52 -1.37; Rh 2.08 6.82 -1.37; Rh 0.00 0.00 -1.37; Rh 4.17 5.11 -1.37; Rh 6.26 3.41 -1.37; Rh 8.35 1.70 -1.37; Rh 2.43 9.36 -0.72; Rh 4.51 7.66 -0.72; Rh 2.43 0.84 -0.72; Rh 6.60 5.95 -0.72; Rh 8.69 4.25 -0.72; Rh 0.34 2.55 -0.72; Rh 4.83 1.66 0.00; Rh 6.92 -0.05 0.00; Rh 2.75 3.36 0.00; Rh 6.92 8.48 0.00; Rh -1.43 6.77 0.00; Rh 0.66 5.07 0.00"}, "layers": [{"copies": 1, "per_nm²": 0.9, "each_further_copy_eV": {"rev-vdW-DF2": 0.93, "r²SCAN+rVV10": 1.0, "optB88-vdW": 0.97, "RPBE": 1.58, "range": "0.65 eV, 58% of their mean size (0.07 eV without RPBE)", "signs": "agree"}, "in_rev-vdW-DF2": {"copies_by_their_bonds": {"C to 3 Rh": 1}, "bonds_to_the_slab_Å": {"C–Rh": "1.97 to 1.99"}, "mean_bader_charge_e": -0.21, "work_function_eV": 4.78, "largest_move_of_a_slab_atom_Å": 0.1, "the_last_copy's_wavenumbers_cm-1": "101 134 136 382 426 450 940 942 1064 1317 1393 1395 2909 2978 2982", "structure_Å": "C 1.05 3.41 0.95; C 0.75 3.05 2.37"}}, {"copies": 3, "per_nm²": 2.8, "each_further_copy_eV": {"rev-vdW-DF2": 0.92, "r²SCAN+rVV10": 0.98, "optB88-vdW": 0.99, "RPBE": 1.72, "range": "0.80 eV, 69% of their mean size (0.07 eV without RPBE)", "signs": "agree"}, "mean_of_all_copies_eV": {"rev-vdW-DF2": 0.92, "r²SCAN+rVV10": 0.99, "optB88-vdW": 0.98, "RPBE": 1.68}, "in_rev-vdW-DF2": {"copies_by_their_bonds": {"C to 3 Rh": 2, "C to 4 Rh": 1}, "bonds_to_the_slab_Å": {"C–Rh": "1.98 to 2.13"}, "to_the_nearest_other_copy_Å": "3.93", "mean_bader_charge_e": -0.29, "work_function_eV": 4.3, "largest_move_of_a_slab_atom_Å": 0.11, "the_last_copy_is_bonded": "C to 4 Rh", "the_last_copy's_wavenumbers_cm-1": "79 162 164 324 377 378 934 956 1009 1324 1355 1383 2760 2919 2963", "structure_Å": "C 1.00 3.38 0.96; C 0.69 3.03 2.38; C 3.12 10.18 0.96; C 2.84 9.81 2.38; C 4.84 3.80 0.23; C 5.29 4.35 1.57"}}, {"copies": 4, "per_nm²": 3.7, "each_further_copy_eV": {"rev-vdW-DF2": 1.05, "r²SCAN+rVV10": 1.11, "optB88-vdW": 1.09, "RPBE": 1.89, "range": "0.84 eV, 65% of their mean size (0.06 eV without RPBE)", "signs": "agree"}, "mean_of_all_copies_eV": {"rev-vdW-DF2": 0.95, "r²SCAN+rVV10": 1.02, "optB88-vdW": 1.01, "RPBE": 1.73}, "in_rev-vdW-DF2": {"copies_by_their_bonds": {"C to 3 Rh": 3, "C to 4 Rh": 1}, "bonds_to_the_slab_Å": {"C–Rh": "1.97 to 2.14"}, "to_the_nearest_other_copy_Å": "3.94 to 4.61", "mean_bader_charge_e": -0.26, "work_function_eV": 4.12, "largest_move_of_a_slab_atom_Å": 0.11, "the_last_copy_is_bonded": "C to 3 Rh", "the_last_copy's_wavenumbers_cm-1": "112 140 145 390 427 437 945 946 1076 1317 1396 1397 2906 2969 2976", "structure_Å": "C 6.92 2.11 0.24; C 7.34 2.67 1.59; C 0.68 9.36 0.31; C 0.44 9.06 1.75; C 1.07 3.43 0.98; C 0.81 3.06 2.41; C 5.20 8.48 0.97; C 4.92 8.10 2.39"}}, {"copies": 6, "per_nm²": 5.6, "each_further_copy_eV": {"rev-vdW-DF2": 1.14, "r²SCAN+rVV10": 1.23, "optB88-vdW": 1.2, "RPBE": 2.06, "range": "0.92 eV, 65% of their mean size (0.09 eV without RPBE)", "signs": "agree"}, "mean_of_all_copies_eV": {"rev-vdW-DF2": 1.02, "r²SCAN+rVV10": 1.09, "optB88-vdW": 1.07, "RPBE": 1.84}, "in_rev-vdW-DF2": {"copies_by_their_bonds": {"C to 3 Rh": 4, "C to 4 Rh": 2}, "bonds_to_the_slab_Å": {"C–Rh": "1.97 to 2.13"}, "to_the_nearest_other_copy_Å": "2.92 to 3.68", "mean_bader_charge_e": -0.3, "work_function_eV": 3.8, "largest_move_of_a_slab_atom_Å": 0.16, "the_last_copy_is_bonded": "C to 3 Rh", "the_last_copy's_wavenumbers_cm-1": "138 186 210 379 405 469 938 955 1084 1314 1398 1401 2911 2973 2977", "structure_Å": "C 5.09 8.54 1.02; C 4.67 8.28 2.43; C 0.91 3.43 1.02; C 0.49 3.17 2.43; C 7.35 6.69 1.02; C 7.18 6.23 2.43; C 6.94 2.11 0.23; C 7.39 2.66 1.57; C 0.68 7.23 0.23; C 1.12 7.77 1.57; C 3.17 1.58 1.02; C 3.01 1.12 2.44"}}, {"copies": 8, "per_nm²": 7.5, "each_further_copy_eV": {"rev-vdW-DF2": 1.44, "r²SCAN+rVV10": 1.52, "optB88-vdW": 1.47, "RPBE": 2.49, "range": "1.05 eV, 61% of their mean size (0.08 eV without RPBE)", "signs": "agree"}, "mean_of_all_copies_eV": {"rev-vdW-DF2": 1.12, "r²SCAN+rVV10": 1.2, "optB88-vdW": 1.17, "RPBE": 2.0}, "in_rev-vdW-DF2": {"copies_by_their_bonds": {"C to 3 Rh": 6, "C to 4 Rh": 2}, "bonds_to_the_slab_Å": {"C–Rh": "1.95 to 2.14"}, "to_the_nearest_other_copy_Å": "2.96 to 3.80", "mean_bader_charge_e": -0.3, "work_function_eV": 3.52, "largest_move_of_a_slab_atom_Å": 0.25, "the_last_copy_is_bonded": "C to 3 Rh", "the_last_copy's_wavenumbers_cm-1": "121 178 211 366 398 511 941 955 1083 1316 1398 1406 2909 2962 2983", "structure_Å": "C 4.85 3.82 0.23; C 5.28 4.39 1.57; C 8.92 2.40 0.38; C 8.55 1.97 1.75; C -1.41 8.94 0.23; C -0.98 9.50 1.57; C 9.31 5.25 1.12; C 8.97 5.24 2.58; C 1.19 3.34 1.12; C 1.28 3.03 2.59; C 2.66 7.52 0.38; C 2.29 7.08 1.75; C 5.37 8.45 1.12; C 5.45 8.15 2.59; C 5.13 0.13 1.12; C 4.79 0.13 2.58"}}, {"copies": 9, "per_nm²": 8.4, "each_further_copy_eV": {"rev-vdW-DF2": 2.36, "r²SCAN+rVV10": 2.53, "optB88-vdW": 2.31, "RPBE": 3.2, "range": "0.89 eV, 34% of their mean size (0.22 eV without RPBE)", "signs": "agree"}, "mean_of_all_copies_eV": {"rev-vdW-DF2": 1.26, "r²SCAN+rVV10": 1.34, "optB88-vdW": 1.3, "RPBE": 2.14}, "in_rev-vdW-DF2": {"copies_by_their_bonds": {"C to 3 Rh": 5, "C to 2 Rh": 2, "C to 4 Rh": 2}, "bonds_to_the_slab_Å": {"C–Rh": "1.89 to 2.20"}, "to_the_nearest_other_copy_Å": "2.93 to 3.12", "mean_bader_charge_e": -0.28, "work_function_eV": 3.32, "largest_move_of_a_slab_atom_Å": 0.26, "the_last_copy_is_bonded": "C to 3 Rh", "the_last_copy's_wavenumbers_cm-1": "151 206 221 367 399 510 947 955 1084 1317 1401 1407 2907 2963 2988", "structure_Å": "C -0.27 6.04 1.57; C -0.21 6.06 3.05; C -1.31 9.05 0.22; C -0.80 9.68 1.50; C 4.83 3.79 0.20; C 5.13 4.15 1.65; C 2.83 7.55 0.33; C 2.80 7.15 1.77; C 5.17 0.13 1.13; C 4.82 0.10 2.58; C 5.97 9.47 1.57; C 5.98 9.53 3.05; C 7.25 6.75 1.14; C 7.01 6.45 2.58; C 8.91 2.58 0.33; C 8.53 2.47 1.77; C 1.18 3.39 1.13; C 1.23 3.04 2.58"}}, {"copies": 10, "per_nm²": 9.4, "each_further_copy_eV": {"rev-vdW-DF2": 3.19, "r²SCAN+rVV10": 3.27, "optB88-vdW": 3.32, "RPBE": 4.79, "range": "1.60 eV, 44% of their mean size (0.13 eV without RPBE)", "signs": "agree"}, "mean_of_all_copies_eV": {"rev-vdW-DF2": 1.45, "r²SCAN+rVV10": 1.54, "optB88-vdW": 1.5, "RPBE": 2.4}, "in_rev-vdW-DF2": {"copies_by_their_bonds": {"C to 3 Rh": 8, "C to 2 Rh": 1, "C to 4 Rh": 1}, "bonds_to_the_slab_Å": {"C–Rh": "1.90 to 2.26"}, "to_the_nearest_other_copy_Å": "2.88 to 3.08", "mean_bader_charge_e": -0.27, "work_function_eV": 3.23, "largest_move_of_a_slab_atom_Å": 0.4, "the_last_copy_is_bonded": "C to 4 Rh", "the_last_copy's_wavenumbers_cm-1": "204 269 322 351 419 450 953 985 1028 1314 1396 1425 2890 3007 3058", "structure_Å": "C 6.74 4.37 0.35; C 6.33 4.43 1.78; C 5.43 8.47 1.09; C 5.59 8.16 2.55; C 3.94 2.62 1.59; C 4.02 2.67 3.07; C 9.41 5.27 1.19; C 9.18 5.35 2.67; C 1.16 8.07 0.21; C 0.70 7.94 1.63; C 5.22 0.01 1.17; C 5.04 -0.29 2.62; C 1.11 3.34 1.28; C 0.94 3.12 2.74; C 0.76 0.58 0.35; C 0.66 0.07 1.76; C 8.84 2.35 0.40; C 8.33 1.86 1.71; C 2.88 5.52 0.30; C 3.28 6.04 1.66"}}, {"copies": 12, "per_nm²": 11.2, "each_further_copy_eV": {"rev-vdW-DF2": 3.46, "r²SCAN+rVV10": 3.62, "optB88-vdW": 3.51, "RPBE": 4.7, "range": "1.24 eV, 32% of their mean size (0.16 eV without RPBE)", "signs": "agree"}, "mean_of_all_copies_eV": {"rev-vdW-DF2": 1.79, "r²SCAN+rVV10": 1.88, "optB88-vdW": 1.83, "RPBE": 2.78}, "in_rev-vdW-DF2": {"copies_by_their_bonds": {"C to 3 Rh": 8, "C to 2 Rh": 3, "C to 4 Rh": 1}, "bonds_to_the_slab_Å": {"C–Rh": "1.90 to 2.33"}, "to_the_nearest_other_copy_Å": "2.73 to 2.92", "mean_bader_charge_e": -0.26, "work_function_eV": 3.05, "largest_move_of_a_slab_atom_Å": 0.52, "the_last_copy_is_bonded": "C to 4 Rh", "the_last_copy's_wavenumbers_cm-1": "249 327 366 412 460 522 963 1015 1075 1324 1403 1442 2910 3072 3114", "structure_Å": "C 6.80 4.38 0.26; C 6.42 4.57 1.68; C 5.24 8.56 1.17; C 5.01 8.26 2.62; C 8.00 7.71 1.55; C 8.03 7.81 3.04; C 4.04 3.00 1.71; C 4.13 3.30 3.18; C 9.42 5.18 1.21; C 9.24 5.01 2.68; C 1.25 7.91 0.20; C 1.01 7.57 1.64; C 6.19 0.98 1.70; C 6.41 1.02 3.18; C 3.65 0.29 0.94; C 3.43 0.04 2.39; C 1.19 3.38 1.25; C 1.19 3.21 2.74; C 0.77 0.64 0.32; C 0.55 0.17 1.70; C 9.01 2.41 0.34; C 8.73 2.02 1.73; C 2.96 5.54 0.20; C 3.38 6.09 1.53"}}, {"copies": 13, "per_nm²": 12.2, "each_further_copy_eV": {"rev-vdW-DF2": 5.83, "r²SCAN+rVV10": 6.03, "optB88-vdW": 5.94, "RPBE": 7.19, "range": "1.36 eV, 22% of their mean size (0.20 eV without RPBE)", "signs": "agree"}, "mean_of_all_copies_eV": {"rev-vdW-DF2": 2.1, "r²SCAN+rVV10": 2.2, "optB88-vdW": 2.15, "RPBE": 3.12}, "in_rev-vdW-DF2": {"copies_by_their_bonds": {"C to 3 Rh": 8, "C to 2 Rh": 4, "C to 4 Rh": 1}, "bonds_to_the_slab_Å": {"C–Rh": "1.88 to 2.20"}, "to_the_nearest_other_copy_Å": "2.64 to 2.83", "mean_bader_charge_e": -0.25, "work_function_eV": 2.89, "largest_move_of_a_slab_atom_Å": 0.5, "the_last_copy_is_bonded": "C to 3 Rh", "the_last_copy's_wavenumbers_cm-1": "287 378 438 459 483 564 950 967 1022 1329 1430 1461 2992 3073 3115", "structure_Å": "C 6.82 4.31 0.23; C 6.44 4.20 1.63; C 6.01 9.52 1.82; C 6.16 9.56 3.31; C 8.41 7.84 1.65; C 8.79 7.91 3.11; C 3.97 3.02 1.65; C 4.02 3.42 3.11; C 9.43 5.22 1.17; C 9.24 5.07 2.65; C 1.31 7.94 0.12; C 1.08 7.70 1.56; C 6.05 1.02 1.79; C 6.08 1.15 3.27; C 3.63 0.29 0.93; C 3.48 0.08 2.42; C 1.15 3.43 1.22; C 1.15 3.33 2.72; C 0.75 0.70 0.28; C 0.70 0.35 1.70; C 9.00 2.49 0.35; C 8.80 2.17 1.76; C 2.82 5.55 0.13; C 3.20 6.01 1.48; C 5.79 7.05 0.92; C 5.61 6.87 2.42"}}, {"copies": 14, "per_nm²": 13.1, "mean_of_all_copies_eV": {"rev-vdW-DF2": 2.61, "r²SCAN+rVV10": 2.73, "optB88-vdW": 2.68, "RPBE": 3.65}, "in_rev-vdW-DF2": {"copies_by_their_bonds": {"C to 3 Rh": 8, "C to 2 Rh": 4, "C to 2 Rh; C to 5 Rh; H to 1 Rh (×2)": 2}, "bonds_to_the_slab_Å": {"C–Rh": "1.90 to 2.41", "H–Rh": "1.83 to 1.91"}, "to_the_nearest_other_copy_Å": "2.62 to 2.85", "mean_bader_charge_e": -0.28, "work_function_eV": 2.76, "largest_move_of_a_slab_atom_Å": 1.09, "the_last_copy_is_bonded": "C to 2 Rh; C to 5 Rh; H to 1 Rh (×2)", "the_last_copy's_wavenumbers_cm-1": "215 324 393 413 459 490 871 1000 1023 1262 1385 1493 2439 2570 3089", "structure_Å": "C 3.42 -0.15 0.99; C 3.14 -0.54 2.44; C 3.20 5.03 0.81; C 3.92 5.30 2.10; C 0.93 3.47 1.46; C 0.70 3.41 2.94; C 7.87 5.46 0.84; C 7.39 5.31 2.27; C 0.78 0.86 0.38; C 0.81 0.59 1.84; C 8.92 2.78 0.42; C 8.54 2.74 1.87; C 0.21 6.15 1.80; C 0.35 6.29 3.28; C 5.26 8.16 1.20; C 5.22 8.07 2.71; C 2.73 7.60 0.20; C 2.40 7.61 1.62; C 8.65 0.07 -0.39; C 8.76 0.17 1.13; C 8.37 7.88 1.76; C 8.32 8.16 3.23; C 3.54 2.48 2.24; C 3.66 2.63 3.71; C 5.90 0.56 2.12; C 6.30 0.74 3.55; C 4.71 3.25 -0.44; C 5.79 3.43 0.58"}}], "denser_layers": "The search stopped once further copies bound over 3.5 eV more weakly than a lone one on PET-MAD. Beyond 12 in the cell further copies bind over 3.5 eV more weakly than a lone one in rev-vdW-DF2, so those rows are forced packings. A real layer may saturate well before that, or take up more by rebuilding the face further.", "whether_the_methods_agree_on_further_copies": {"margin_eV": 0.05, "on_each_member's_sign": {"agree": 9, "disagree": 0}, "on_each_pair's_order": {"agree": 34, "disagree": 1, "too_close_to_tell": 1}}, "doubts": ["Some of these results are doubtful; see the notes after them."], "notes_on_the_results": {"doubts": ["With 14 in the cell, atoms of the slab move by up to 1.1 Å, which the listed structures don't show. So those energies include a lifting of atoms or a rebuilding of the face, which wasn't searched for itself. They can lie several eV a cell above the lowest, so no further copy's energy is listed between such a row and the next."]}, "run_times": ["a search for a fragment's layers with the learned potential PET-MAD (142 atoms): 5,649 s on 16 vCPUs (AMD EPYC).", "anneals by molecular dynamics, and relaxations with a learned potential, and not DFT, 10 runs (77 to 142 atoms): 31 to 100 s each on one shared H100.", "relaxations with a learned potential, and not DFT, 10 runs (77 to 142 atoms): 1 to 2 s each on one shared H100.", "rev-vdW-DF2 relaxation of a slab in our DFT code, 38 runs (72 to 142 atoms): 34 to 499 s each on 16 vCPUs (AMD EPYC, Intel Xeon).", "rev-vdW-DF2 single point on a slab in our DFT code, with a search for lower electronic states, 12 runs (72 to 142 atoms): 25 to 760 s each on 16 vCPUs (AMD EPYC).", "r²SCAN+rVV10 single point on a slab in our DFT code, with a search for lower electronic states, 11 runs (72 to 142 atoms): 122 to 360 s each on 16 vCPUs (AMD EPYC, Intel Xeon).", "optB88-vdW single point on a slab in our DFT code, with a search for lower electronic states, 11 runs (72 to 142 atoms): 38 to 134 s each on 16 vCPUs (AMD EPYC, Intel Xeon).", "RPBE single point on a slab in our DFT code, with a search for lower electronic states, 11 runs (72 to 142 atoms): 29 to 88 s each on 16 vCPUs (AMD EPYC, Intel Xeon).", "rev-vdW-DF2 force constants of an adsorbate by finite differences in our DFT code, 10 runs (77 to 142 atoms): 502 to 1,139 s each on 16 vCPUs (AMD EPYC)."]}